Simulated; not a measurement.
{"formula": "Ba3Mo2O8", "space_group": "C2", "property": "lattice thermal conductivity", "of": {"temperature_K": 600}, "method": {"name": "the phonons' Boltzmann equation by relaxation times, with three-phonon and isotope scattering but none by spins, and wave-like tunnelling between branches, on forces from r²SCAN+U", "program": "The DFT code and phono3py 4.13, with our own scripts for the force constants", "known_error": "In our tests near 300 K, some in PBEsol, crystals that were too anharmonic for this method or had imaginary modes came out at 0.3 to 4 times the measured value."}, "notes": ["Those differ slightly, which adds to the error of any difference between the runs, and can by itself fail a check.", "The crystal is taken as perfectly ordered, and any mixing of its elements on one kind of site, as in a solid solution, would usually lower the conductivity, and greatly if their masses differ widely.", "The forces are those of the antiferromagnetic state that was calculated, at 0 K. Heat that the spins carry is left out, and so is their scattering of phonons. That scattering would lower the lattice's part, above all where the spins are disordered. In our test at 300 K, MnF₂, MnO and MnTe, and NiO and Fe₂O₃ with a U, came out at 0.7 to 1.4 times their measured conductivities, but Cr₂O₃ at 3.4 times.", "An element's sites are numbered in the order in which the structure lists them.", "Wavevectors q are in the reciprocal axes of the conventional cell.", "The remaining notes are on the crystal's structure and ground state.", "The gap in r²SCAN+U may be too narrow, but a U on Mo or W can also open a gap in a crystal that is really a metal.", "r²SCAN+U can choose the wrong magnetic order, or give one to a crystal that really has none.", "A U can give moments to a compound with one d electron that really has none, as it does the metal SrVO₃, and VO₂, whose ions really pair.", "With a U, an order of the d orbitals can distort a crystal far more than it really does."], "caution": "Some of these results are doubtful; see the notes after them.", "structure": {"cell": {"a": 10.433, "b": 5.952, "c": 7.898, "beta": 116.34}, "sites": [["Ba", "2a", 0, 0, 0], ["Ba", "4c", 0.2041, 0.9668, 0.6057], ["Mo", "4c", 0.0984, 0.4679, 0.7875], ["O", "4c", 0.0129, 0.7207, 0.298], ["O", "4c", 0.0341, 0.2411, 0.3117], ["O", "4c", 0.1926, 0.369, 0.0314], ["O", "4c", 0.2319, 0.4694, 0.6945]], "relaxed_in": "r²SCAN+U (U = 2.7 eV on Mo)", "starting_structure": "a calculated one from the Open Quantum Materials Database"}, "values": {"conductivity_W_per_m_K": null}, "ground_state": {"method": "r²SCAN+U", "program": "dft", "energy_above_hull_meV_per_atom": 73, "magnetic_order": "antiferromagnetic"}, "notes_on_the_results": {"notes": ["The conductivity isn't settled, since the fitted force constants give imaginary phonons, among them one of 23i cm⁻¹ at q = (1/5, 0, 2/7) (in the Brillouin zone of C2), with 61% of its kinetic energy on O (18% on O3 and 16% on O4) and 29% on Ba (27% on Ba2), so the crystal may be unstable at 0 K in this method, though the error from the fit or the k-points can be as large in a soft mode.", "With the imaginary modes simply left out, phono3py gives 0.73 W/(m K) at 600 K, as a mean over directions, with principal values from 0.71 to 0.75. That is by relaxation times and tunnelling, and without four-phonon scattering. It may be far off, and counts as no value. In our test in DFT, five real crystals with modes of up to 110i cm⁻¹ came out at 0.3 to 1.9 times their measured conductivities.", "A separate calculation of its harmonic spectrum, by frozen waves, found no imaginary mode at its own wavevectors.", "The remaining notes are on the crystal's structure and ground state.", "The crystal's relaxation began in space group R-3m with 13 atoms in the primitive cell, and didn't keep that symmetry."]}, "run_times": {"this_property": ["Drawing of randomly displaced supercells: 3 s on 4 vCPUs (AMD EPYC).", "r²SCAN+U single point, 43 runs (spin-polarised): from 43 s (78 atoms, 6 k-points) to 8.9 min (130 atoms, 9 k-points) on 16 vCPUs, summing to 2.0 h.", "r²SCAN+U single point, 15 runs (spin-polarised): from 1.8 min (104 atoms, 3 k-points) to 12 min (78 atoms, 12 k-points) on 4 vCPUs, summing to 70 min.", "r²SCAN+U single point, 7 runs (spin-polarised): from 5 s (130 atoms, 4 k-points) to 10 s (130 atoms, 6 k-points) on one H100 GPU, summing to 42 s.", "r²SCAN+U single point, 8 runs (130 atoms, spin-polarised): from 6.8 min (3 k-points) to 28 min (6 k-points) on 16 vCPUs, summing to 2.1 h.", "r²SCAN+U single point (130 atoms, 6 k-points, spin-polarised): 29 s on one H100 GPU.", "PBEsol+U single point, 3 runs (26 atoms, spin-polarised): from 15 s (24 k-points) to 99 s (98 k-points) on 4 vCPUs (Intel Xeon), summing to 2.4 min.", "PBEsol+U search for the lowest filling of the orbitals (26 atoms, 9 k-points, spin-polarised, light settings): 80 s on 4 vCPUs (AMD EPYC 9R14).", "PBEsol+U relaxation (26 atoms, 24 k-points, spin-polarised, 9 steps): 66 s on 4 vCPUs (Intel Xeon 6975P-C).", "PBEsol+U single point with band energies (26 atoms, 98 k-points, bands at 52 k-points, spin-polarised): 33 s on 16 vCPUs (AMD EPYC).", "PBEsol+U single point with band energies (26 atoms, 98 k-points, bands at 48 k-points, spin-polarised): 94 s on 4 vCPUs (AMD EPYC 9R45).", "PBEsol+U DFPT permittivity and Born charges with their ground state (26 atoms, 36 k-points, 48-point k-mesh for the field's response in a reduced basis, spin-polarised): 6.2 min on 16 vCPUs (AMD EPYC).", "phono3py, harmonic phonons, after a fit of force constants to given forces (13 atoms, 630 q-points): 3.8 min on 16 vCPUs (AMD EPYC).", "phono3py, phonon Boltzmann transport by relaxation times with three-phonon scattering, after a fit of force constants to given forces (13 atoms, 630 q-points): 5.5 min on 16 vCPUs (AMD EPYC).", "Together these used 75 vCPU-hours and 71 s of an H100."]}}